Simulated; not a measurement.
{"formula": "Sr2BiFeO5", "space_group": "Cmc2_1", "property": "Bader charges", "method": {"name": "r²SCAN+U (U = 2.5 eV on Fe), with Bader's analysis of the density", "program": "our DFT code", "known_error": "In our tests on over 100 crystals, our DFT code's and VASP's mean charges of an element differed by 0.01 e in the median, and by about 0.3 e at most, in perchlorates, where our DFT code's match a calculation with all the electrons."}, "notes": ["Sites are numbered by element in the order of the structure's list, and are given only where an element's atoms differ by 0.05 e or more.", "A Bader charge is not an oxidation state: in a salt it's usually smaller, and in an alloy it also counts how the atoms share the space.", "Our own script averages the atoms' charges, and gives any maximum of the density on a bond between two like atoms of a non-metal or metalloid to those atoms.", "The values leave out spin–orbit coupling.", "The remaining notes are on the crystal's structure and ground state.", "In our tests on oxides, the gap in r²SCAN with a U missed measured ones by 0.5 eV on average, and was about as often too wide as too narrow.", "r²SCAN+U can choose the wrong magnetic order, or give one to a crystal that really has none."], "structure": {"cell": {"a": 3.505, "b": 13.879, "c": 11.608}, "sites": [["Sr", "4a", 0, 0.0863, 0], ["Sr", "4a", 0, 0.1598, 0.3062], ["Bi", "4a", 0, 0.1955, 0.5839], ["Fe", "4a", 0, 0.4617, 0.243], ["O", "4a", 0, 0.0051, 0.6862], ["O", "4a", 0, 0.2621, 0.9541], ["O", "4a", 0, 0.3266, 0.2209], ["O", "4a", 0, 0.3377, 0.6413], ["O", "4a", 0, 0.4918, 0.8919]], "relaxed_in": "r²SCAN+U (U = 2.5 eV on Fe)", "starting_structure": "a calculated one from the Alexandria database"}, "values": {"mean_charges_e": {"Sr": 1.6, "Bi": 1.79, "Fe": 1.73, "O": -1.34}, "charges_of_unlike_sites_e": {"O1": -1.34, "O2": -1.37, "O3": -1.3, "O4": -1.35, "O5": -1.37}, "mean_basin_volumes_Å3": {"Sr": 16.9, "Bi": 19.3, "Fe": 9.9, "O": 15.6}}, "ground_state": {"method": "r²SCAN+U", "program": "our DFT code", "energy_above_hull_meV_per_atom": 78, "magnetic_order": "antiferromagnetic"}, "run_times": {"this_property": ["Our DFT code, r²SCAN+U single point with Bader charges (36 atoms, 90 k-points, spin-polarised): 97 s on 16 vCPUs (AMD EPYC)."]}}